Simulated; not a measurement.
{"formula": "Cs2RbCuF6", "space_group": "Fm-3m", "property": "refractive index and optical absorption", "method": {"name": "r²SCAN by independent particles, moved to HSE06's gap, without excitons, local fields, phonons or spin–orbit coupling", "program": "dft", "known_error": "We have no test on magnets, and in our tests on 54 other crystals with direct gaps over 1.2 eV, it missed the refractive index measured below the gap by 3% on average."}, "notes": ["In a magnet one shift for all transitions is crude, and those within an ion's own shell, which colour many such crystals, are missing.", "The onsets share the error of HSE06's gap. In our tests on 44 magnetic insulators of 3d metals, HSE06 missed the measured gap, mostly an edge of absorption, by 0.7 eV on average, and was usually too wide.", "The remaining notes are on the crystal's structure and ground state.", "r²SCAN can choose the wrong magnetic order, or give one to a crystal that really has none."], "caution": "Some of these results are doubtful; see the notes after them.", "values": {"refractive_index_at_long_wavelengths": 1.56, "electronic_permittivity": 2.42, "refractive_index_at_589_nm": 1.58, "abbe_number": 35, "onset_of_direct_absorption_at_1_per_μm_eV": 4.33, "onset_above_band_gap_eV": 0.0, "onset_of_direct_absorption_at_10_per_μm_eV": 4.33, "direct_absorption_at_589_nm_per_μm": 0, "efficiency_of_an_ideal_solar_cell_0.5_μm_thick_by_direct_absorption_percent": 0.0}, "structure": {"cell": {"a": 9.117}, "sites": [["Cs", "8c", 0.25, 0.25, 0.25], ["Rb", "4a", 0, 0, 0], ["Cu", "4b", 0.5, 0.5, 0.5], ["F", "24e", 0.2918, 0, 0]], "relaxed_in": "r²SCAN", "starting_structure": "a calculated one from the Materials Project"}, "ground_state": {"method": "r²SCAN", "program": "dft", "energy_above_hull_meV_per_atom": 0, "magnetic_order": "antiferromagnetic"}, "notes_on_the_results": {"notes": ["Every transition is moved up by 2.00 eV, which makes the least direct gap 4.33 eV, as in HSE06. That is also its band gap.", "The transition across r²SCAN's least direct gap is weak: its Kane energy 2|p|²/m is 0.07 eV, as a mean over polarisations. Several states lie at each end, and the Kane energy is summed over those at one end. The first transition at that point whose mean Kane energy is 1 eV or more lies 2.35 eV higher. But absorption is strong just above that gap, so the transition across the least direct gap doesn't describe the edge.", "Up to 11 eV, the mean ε₂, smoothed by 0.1 eV, has peaks of 3.2 at 5.3 eV and 5.9 at 6.7 eV.", "The order of its spins splits polarisations that the given structure makes alike, so the spread of the onsets is unsure, and the birefringence may owe something to that order.", "The remaining notes are on the crystal's structure and ground state.", "Without a U, the gap in r²SCAN of a compound with moments on an open d shell can be several times too narrow."]}, "run_times": {"this_property": ["HSE06 single point with band energies (20 atoms, 25 k-points, bands at 4 k-points, spin-polarised): 70 s on 16 vCPUs (Intel Xeon).", "r²SCAN single point with independent-particle optics (20 atoms, 108 k-points, 162 bands, k·p interpolation between the k-points, spin-polarised): 25 s on 16 vCPUs (AMD EPYC).", "r²SCAN single point with independent-particle optics (20 atoms, 108 k-points, 1 k-point for the optics, 32 empty bands, spin-polarised): 42 s on 16 vCPUs (Intel Xeon).", "Together these used 37 vCPU-minutes."]}}